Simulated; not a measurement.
{"formula": "Ca2MgSi2O7", "space_group": "P-42_1m", "property": "the elastic constants, and the bulk, shear and Young's moduli, in a hybrid", "method": {"name": "small strains in a hybrid, starting from the crystal as relaxed in HSEsol", "program": "dft", "run_in": "HSEsol", "as_run": ["The DFT code strained the relaxed crystal in HSEsol. Its stresses are corrected for a coarse k-mesh by runs of r²SCAN."], "in_general": "The crystal is strained slightly along each independent direction, in the hybrid that relaxed it and its own magnetic order. Each cell's atoms are relaxed on a coarse k-mesh, and r²SCAN's change of stress on a fine one corrects for that, except in a magnetic or correlated insulator, or where a strain nearly closes r²SCAN's gap. The moduli are Hill's means at 0 K. The DFT code relaxes the crystal and each strained cell's atoms, and gives the stresses. Our own scripts combine them and fit the constants."}, "notes": ["The DFT code strained the relaxed crystal in HSEsol. Its stresses are corrected for a coarse k-mesh by runs of r²SCAN."], "structure": {"cell": {"a": 7.775, "c": 4.952}, "sites": [["Ca", "4e", 0.1683, 0.6683, 0.4959], ["Mg", "2a", 0, 0, 0], ["Si", "4e", 0.359, 0.859, 0.0691], ["O", "2c", 0, 0.5, 0.8131], ["O", "4e", 0.3582, 0.8582, 0.7473], ["O", "8f", 0.0821, 0.1845, 0.7804]], "relaxed_in": "HSEsol", "starting_structure": "a calculated one from the Materials Project"}, "values": {"bulk_modulus_in_GPa": 98, "shear_modulus_in_GPa": 38, "Young's_modulus_in_GPa": 102}, "notes_on_the_results": {"notes": ["Elastic constants in GPa (atoms relaxed under strains of about 1%, x along a and y in the plane of a and b): C₁₁ = 157, C₁₂ = 94.2, C₁₃ = 55.1, C₃₃ = 164, C₄₄ = 26.2, C₆₆ = 64.1.", "A polycrystal, by Hill's mean: bulk modulus 98.1 GPa, shear modulus 38.5 GPa, Young's modulus 102 GPa, Poisson's ratio 0.33.", "Held at HSEsol's lattice and not its own, and with its atoms relaxed, r²SCAN gives a bulk modulus of 105 GPa and a shear modulus of 43.5 GPa."]}, "run_times": {"this_calculation": ["r²SCAN relaxation in a fixed cell for the elastic constants, 5 runs (24 atoms, 72 k-points): from 21 s (5 steps) to 98 s (7 steps) on 16 vCPUs, summing to 4.7 min.", "HSEsol relaxation in a fixed cell for the elastic constants, 4 runs (24 atoms, 12 k-points): from 69 s (4 steps) to 3.3 min (7 steps) on 16 vCPUs (AMD EPYC), summing to 9.6 min.", "r²SCAN single point for the elastic constants, 8 runs (24 atoms): from 9 s (12 k-points) to 36 s (72 k-points) on 4 vCPUs (Intel Xeon), summing to 2.8 min.", "Together these used 4.0 vCPU-hours."]}}